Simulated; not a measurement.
{"step": "TiNI2* + H* → TiNI* + HI*", "face": "TiN(100)", "about": "Part of a network of reactions for the thermal atomic layer deposition of TiN on itself. The slab was cut from the crystal at rev-vdW-DF2's lattice (a = 4.230 Å), and is 6.4 Å thick, with its lowest 50% of atoms held and N and Ti outermost. In rev-vdW-DF2 it had the lowest surface energy of 6 endings with the film's own formula, of 6 low-index faces that aren't polar, each in its smallest cell. In rev-vdW-DF2's tests of this slab with Cl, CO and an adatom, a finer k-mesh than the energies' moved an energy of adsorption by up to 0.03 eV (1.4%), a wider cell (where the site was the same) by 0.010 eV (0.5%), and more held layers by 0.12 eV (6.2%), where the percentages are of those energies' mean size. Its low work function can bring the program's warning of density in the vacuum, but 7.5 Å more vacuum moved the energies of NH₃, NH₂ and Br by under 0.001 eV (0.1% of their binding). Vibrations are taken on a rigid slab, so by the reduced mass the stretch of a bond to one of its N, other than H's, can be a quarter or more too low.", "method": "Plane-wave PAW DFT in our DFT code. rev-vdW-DF2 made the structures and vibrations, from starts that learned potentials proposed, and r²SCAN+rVV10, optB88-vdW and RPBE are single points on those structures. optB88-vdW is close kin to rev-vdW-DF2, so their agreement shows little, and RPBE has no dispersion, so it binds large fragments too weakly. A star marks what is adsorbed. Each fragment is alone in its cell on a clean face, where a film that grows is crowded and rough. Energies are electronic, with no zero-point energy unless they say so. The slab is Ti48N48, with its lowest 48 atoms held, in a cell of 1.07 nm² by 22.5 Å, with a dipole correction. Its k-mesh is 2×2 shifted for structures and 3×3 for energies, which are extrapolated from a Gaussian smearing of 0.2 eV. Each energy had a search for lower electronic states. rev-vdW-DF2's also tested for a magnet, and the other methods have spin only where it found one. Wavenumbers are with the slab held still, so by the reduced mass the stretch of a bond to one of its atoms is too low, by up to about half where that atom is much the lighter. Reactants and products are each at their lowest found, and apart, from runs that aren't among those timed here. Atoms count as bonded within 1.22 times the sum of their covalent radii plus 0.1 Å, and hollows of different stacking aren't told apart.", "search": "The learned potential PET-MAD began 18 scans and 40 guesses with the bonds half made, and refined the lowest, which it also tried at 24 other places. Another learned potential climbed from 32 copies of the lowest tops. DFT tried 1 of the lowest paths, and a lower one may exist. Moves between sites and conformers are taken to be faster than the step. One calculator jumped between all these structures, which is the likely cause of any warning on its trajectory's energy.", "known_errors": ["Against 15 barriers of small molecules on Ru, Rh, Ir and NiAl, derived from measurements (three are those of functionals that match molecular beams, one of them RPBE), the mean absolute error was 0.41 eV (46% of the mean size) in rev-vdW-DF2, 0.50 (55%) in r²SCAN+rVV10, 0.35 (39%) in optB88-vdW and 0.16 (18%) in RPBE. On average rev-vdW-DF2 put the 7 from the gas 0.56 eV (77%) too low, the 5 splittings on the surface 0.29 eV (31%) too low and the 3 recombinations 0.28 eV (22%) too high. In rev-vdW-DF2, 29 differences between them of over 0.2 eV (0.87 on average) were 58% off, and 86% had the right sign. So rev-vdW-DF2 missed our pass mark (0.2 eV and 25%, with differences under 50% off and 85% right in sign). RPBE met it. Trends between faces are barely tested. No measured case had a halogen, a precursor or a large ligand, or was on Mo or a silicide.", "In all 26 whole reactions that were checked against tabulated enthalpies (of metal halides, carbonyls and RuO₄), all four methods put the way from the gaseous precursor to the film too far uphill, by a mean 1.6 to 1.9 eV a molecule (47% to 57% of the mean size). Their spread doesn't show this error, and how it's shared among the steps is unknown.", "A random 162 steps were searched again on PET-MAD alone, about three times as hard and from another seed. In rev-vdW-DF2 its top was over 0.1 eV lower (about 14% of a typical barrier) in 24, and that much higher in 11. Only 10 of the lower ones were converged saddles that lead to the products, and those were at most 0.5 eV lower.", "As a test of the program alone, VASP made r²SCAN+rVV10 single points on the same structures for 1099 steps of smaller fragments without spin. Its barriers differed from our DFT code's by a mean 0.004 eV (0.6% of their mean size), and by at most 0.03."], "outcome": "On the lowest proposed path DFT couldn't converge this step's saddle, so the barrier is only an estimate, which may be too high or too low. The top is no stationary point: DFT relaxed it with its reacting coordinates held where PET-MAD's path was highest, and with springs on any other bond within the adsorbate that was about to part. ", "reaction_energy_eV": {"rev-vdW-DF2": 2.26, "r²SCAN+rVV10": 2.47, "optB88-vdW": 2.33, "RPBE": 2.11, "range": "0.36 eV, 16% of their mean size (0.21 eV without RPBE)", "signs": "agree"}, "in_rev-vdW-DF2": {"apart": {"TiNI2*": "Ti to 1 N and 4 Ti; I to 1 Ti (×2); N to 1 Ti", "H*": "H to 1 Ti", "TiNI*": "Ti to 1 N and 4 Ti; I to 1 Ti; N to 1 Ti", "HI*": "I to 1 Ti"}, "at_the_top": {"bonds_to_the_slab_Å": {"Ti1–N(s)": [1.94], "Ti1–Ti(s)": [2.75, 2.95, 3.08, 3.14], "I2–Ti(s)": [3.11], "I3–Ti(s)": [3.2], "N4–Ti(s)": [1.85]}, "own_bonds_Å": {"Ti1–I2": 2.75, "Ti1–N4": 1.77, "I3–H5": 1.68}, "bader_charge_e": -0.55, "bader_charges_e": {"Ti1": 1.39, "I2": -0.63, "I3": -0.09, "N4": -1.22, "H5": 0.0}, "work_function_eV": {"clean": 3.17, "with_it": 4.14}, "d_band_centre_of_the_bonded_atoms_when_clean_eV": 0.79, "moment_of_the_cell_μB": 0.91, "largest_move_of_a_slab_atom_Å": 0.4, "wavenumbers_cm-1": "344i 22 23 43 50 54 70 105 189 220 264 334 589 772 1683"}}, "notes": ["In rev-vdW-DF2, r²SCAN+rVV10, optB88-vdW the top lies below the reactants or the products, so the barrier is only the rise to the higher of those."], "notes_on_the_results": {"doubts": ["The minimum just after the top lies 0.22 eV below the products apart, so the way back from there is that much higher."]}, "run_times": ["a search for a fragment's poses with the learned potential PET-MAD (100 atoms): 353 s on 16 vCPUs (AMD EPYC).", "a search for a step's saddles with the learned potential PET-MAD (101 atoms): 1,265 s on 16 vCPUs (AMD EPYC).", "rev-vdW-DF2 search for a saddle and its ends in our DFT code, with the learned potential PET-MAD choosing the steps, 2 runs (101 atoms): 1,293 to 4,781 s each on 16 vCPUs (AMD EPYC).", "rev-vdW-DF2 relaxation of a slab in our DFT code (96 atoms): 72 s on 16 vCPUs (Intel Xeon).", "rev-vdW-DF2 single point on a slab in our DFT code, with a search for lower electronic states, 2 runs (96 atoms): 50 to 317 s each on 16 vCPUs (AMD EPYC, Intel Xeon).", "r²SCAN+rVV10 single point on a slab in our DFT code, with a search for lower electronic states (96 atoms): 131 s on 16 vCPUs (AMD EPYC).", "optB88-vdW single point on a slab in our DFT code, with a search for lower electronic states (96 atoms): 105 s on 16 vCPUs (Intel Xeon).", "RPBE single point on a slab in our DFT code, with a search for lower electronic states (96 atoms): 47 s on 16 vCPUs (Intel Xeon).", "searches for saddles and their ends with a learned potential, and not DFT (101 atoms): 33 s on one shared H100.", "rev-vdW-DF2 single point on a slab in our DFT code, with a search for lower electronic states (101 atoms): 349 s on 32 vCPUs (Intel Xeon).", "r²SCAN+rVV10 single point on a slab in our DFT code, with a search for lower electronic states (101 atoms): 419 s on 32 vCPUs (Intel Xeon).", "optB88-vdW single point on a slab in our DFT code, with a search for lower electronic states (101 atoms): 307 s on 32 vCPUs (Intel Xeon).", "RPBE single point on a slab in our DFT code, with a search for lower electronic states (101 atoms): 141 s on 32 vCPUs (Intel Xeon).", "rev-vdW-DF2 force constants of an adsorbate by finite differences in our DFT code (101 atoms): 703 s on 16 vCPUs (AMD EPYC)."]}